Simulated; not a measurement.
{"formula": "Co2ZrGa", "space_group": "Fm-3m", "property": "plasma frequency and Fermi velocity", "method": {"name": "r²SCAN", "program": "The DFT code and BoltzTraP2 26.3.1", "known_error": "In our tests on 28 metals, its plasma frequencies missed the measured ones by 13% in the median and were mostly too high, most of all in the magnets Fe and FeSn, at 1.7 and 2.6 times the measured."}, "notes": ["BoltzTraP2 interpolated the bands from 1122 irreducible k-points. The sums over the Fermi surface are at 300 K, without spin–orbit coupling, averaged over magnetic domains. The plasma frequency is Drude's, unscreened. All electrons are taken to have one mean free path λ, which isn't calculated. Correlations that make electrons heavier are left out.", "These are the figures of the magnetic order that is given, and can change much with that order.", "The remaining notes are on the crystal's structure and ground state.", "r²SCAN can give a metal moments that are too large, or that the real one lacks, and can choose the wrong order."], "caution": "The crystal's structure or ground state is in some doubt; see the notes after the results.", "structure": {"cell": {"a": 6.067}, "sites": [["Co", "8c", 0.25, 0.25, 0.25], ["Zr", "4a", 0, 0, 0], ["Ga", "4b", 0.5, 0.5, 0.5]], "relaxed_in": "r²SCAN", "starting_structure": "a calculated one from the Materials Project"}, "values": {"plasma_frequency_eV": 3.85, "rms_fermi_velocity_1e5_m_per_s": 5.67, "resistivity_times_mean_free_path_1e-16_ohm_m2": 19.1}, "ground_state": {"method": "r²SCAN", "program": "dft", "energy_above_hull_meV_per_atom": 0, "magnetic_order": "antiferromagnetic"}, "notes_on_the_results": {"notes": ["On their own k-mesh, these sums have 0.25 states per eV and atom at the Fermi level.", "The remaining notes are on the crystal's structure and ground state.", "In its magnetic order, a distortion strains the crystal by up to 2.3%, which is averaged out in the structure that is given."]}, "run_times": {"this_property": ["r²SCAN single point with band energies, 8 runs (8 atoms, 768 k-points, spin-polarised): from 12 s (bands at 75 k-points) to 28 s (bands at 320 k-points) on 16 vCPUs (AMD EPYC), summing to 3.0 min.", "BoltzTraP2, band interpolation and Boltzmann transport, 4 runs (8 atoms, 8 bands): from 3 s (75 irreducible k-points) to 11 s (1,122 irreducible k-points) on 4 vCPUs (AMD EPYC), summing to 24 s.", "Together these used 50 vCPU-minutes."]}}